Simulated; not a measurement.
{"material": "amorphous Ta₀.₆Ti₀.₄O₂.₃ on Si", "family": "amorphous insulators on silicon, germanium and other cubic channels", "design": {"channel": "Si", "host": "Ta", "guest": "Ti", "share": 0.4, "nitrogen": 0}, "what": "one periodic stack of amorphous Ta₀.₆Ti₀.₄O₂.₃ and Si(001), with two interfaces", "formula": "Ta20Ti13O92Si88", "method": "A stack is periodic, with two abrupt interfaces on Si(001), and has no native oxide, interlayer, hydrogen or fixed charge. The insulator has just enough extra anions to take the electrons of the faces' cut bonds. The insulator was melted and quenched between the faces by the learned potential PET-MAD, with every mass set to 25 u, under restraints that keep the channel whole, its back bonds free of anions, the anions apart and the film unpolarised. Then r²SCAN relaxed it for up to about eight steps at one k-point, with the channel's inner planes held, and lined up the two sides by the potentials at their atoms. The insulator's edges are medians over 6 cells of the glass alone, which PET-MAD quenched and r²SCAN relaxed. They are from PBE0 with 1/ε∞ of exact exchange, in one snapshot of PET-MAD's zero-point and 300 K vibrations. The channel's edges are HSE06's at r²SCAN's lattice, with the valence edge raised as spin–orbit coupling raises r²SCAN's. The code is our DFT code, but for the channel's lattice and spin–orbit shift and the glass's ε∞, which are VASP's.", "check_against_measurements": {"summary": "This method failed its check, against internal photoemission from one group on 12 channels and photoemission from seven groups on silicon. Between channels, a change in the insulator's conduction edge over the channel's valence edge was 0.68 eV off (root mean square), where 0.5 was allowed and predicting no change gives 0.70. A change of insulator was 0.69 eV off for electrons, against 0.64, and 0.87 for holes, against 0.92. Without silica, both were about twice as far off as predicting no change. Against internal photoemission, the conduction edges of insulators other than silica lay 0.5 eV too low on silicon, on average, and 0.5 eV too high on germanium. Barriers for holes were 0.7 eV too high on average, and Al₂O₃'s and HfO₂'s on silicon 0.9 to 2.3 eV too high. Nine of the alloy channels weren't compared, SiGe among them. The channel's gap, which the barrier for electrons subtracts, is unchecked, as are the density, the permittivity and the bonds.", "properties": {}}, "caveats": ["The potential feels no long-range field, and it sets where the ions near the interface end up, and so the interface's dipole. Melting eight pairs again in r²SCAN moved their mean barriers by up to 0.7 eV, and the standard errors leave that out.", "A stack has a gap if r²SCAN gives it over 0.3 eV at its one k-point. The others are averaged in, and the mean is unsound if they are the majority.", "By our own rule, a cell is partly crystallised if its cations' strongest Bragg peak is over half a perfect crystal's. Glassy ones have 0.15 to 0.4 of it, and some lie between.", "The hybrid's gaps of these glasses can miss those of real films by about 2 eV either way. Silica's is 9.9 eV against a measured 8.9 (Afanas'ev and Stesmans, 2000)."], "against_photoemission": "This very pair wasn't compared. In the check's Ta₂O₅ on Si, the barrier for holes is 0.53 eV above one group's measured value. This design may miss by another amount.", "this_stack": {"electron_barrier_ev": 0.248, "hole_barrier_ev": 3.937, "r2scan_gap_at_one_k_point_ev": 0.16}, "mean_of_all_stacks": {"electron_barrier_ev": 0.389, "hole_barrier_ev": 3.796, "percent_with_a_gap": 50.0}, "partly_crystallised": false, "strongest_bragg_peak_of_the_cations": 0.247, "mean_atom_of_the_channel_faces": {"bonds_to_insulator_anions": 2.062, "bonds_to_insulator_cations": 0.0, "bonds_along_the_face": 0.0, "share_with_under_four_bonds": 0.0}, "largest_force_left_ev_angstrom": 0.112, "quench_ps": 14.1, "structure_from_learned_potential": {"lattice_angstrom": [[10.88, 0.0, 0.0], [0.0, 10.88, 0.0], [0.0, 0.0, 31.495]], "sites_fractional": [["Si", 0.9684, 0.9726, 0.4317], ["Si", 0.2717, 0.2809, 0.4279], ["Si", 0.9752, 0.4772, 0.43], ["Si", 0.2787, 0.7662, 0.4286], ["Si", 0.4703, 0.9922, 0.4323], ["Si", 0.7812, 0.2544, 0.4334], ["Si", 0.4871, 0.4752, 0.4321], ["Si", 0.7523, 0.7741, 0.4287], ["Si", 0.1241, 0.3817, 0.3871], ["Si", 0.369, 0.129, 0.3873], ["Si", 0.1238, 0.872, 0.391], ["Si", 0.3839, 0.6208, 0.3882], ["Si", 0.6282, 0.3624, 0.3918], ["Si", 0.8791, 0.1199, 0.3866], ["Si", 0.6188, 0.8898, 0.3881], ["Si", 0.865, 0.6236, 0.3898], ["Si", 0.003, 0.25, 0.3451], ["Si", 0.2443, 0.9992, 0.346], ["Si", 0.9978, 0.747, 0.347], ["Si", 0.2521, 0.5037, 0.3449], ["Si", 0.5014, 0.248, 0.3457], ["Si", 0.749, 0.0026, 0.3442], ["Si", 0.5029, 0.7525, 0.3456], ["Si", 0.7455, 0.4953, 0.3466], ["Si", 0.125, 0.125, 0.3023], ["Si", 0.375, 0.375, 0.3023], ["Si", 0.125, 0.625, 0.3023], ["Si", 0.375, 0.875, 0.3023], ["Si", 0.625, 0.125, 0.3023], ["Si", 0.875, 0.375, 0.3023], ["Si", 0.625, 0.625, 0.3023], ["Si", 0.875, 0.875, 0.3023], ["Si", 0.0, 0.0, 0.2591], ["Si", 0.25, 0.25, 0.2591], ["Si", 0.0, 0.5, 0.2591], ["Si", 0.25, 0.75, 0.2591], ["Si", 0.5, 0.0, 0.2591], ["Si", 0.75, 0.25, 0.2591], ["Si", 0.5, 0.5, 0.2591], ["Si", 0.75, 0.75, 0.2591], ["Si", 0.125, 0.375, 0.2159], ["Si", 0.375, 0.125, 0.2159], ["Si", 0.125, 0.875, 0.2159], ["Si", 0.375, 0.625, 0.2159], ["Si", 0.625, 0.375, 0.2159], ["Si", 0.875, 0.125, 0.2159], ["Si", 0.625, 0.875, 0.2159], ["Si", 0.875, 0.625, 0.2159], ["Si", 0.0, 0.25, 0.1727], ["Si", 0.25, 0.0, 0.1727], ["Si", 0.0, 0.75, 0.1727], ["Si", 0.25, 0.5, 0.1727], ["Si", 0.5, 0.25, 0.1727], ["Si", 0.75, 0.0, 0.1727], ["Si", 0.5, 0.75, 0.1727], ["Si", 0.75, 0.5, 0.1727], ["Si", 0.125, 0.125, 0.1295], ["Si", 0.375, 0.375, 0.1295], ["Si", 0.125, 0.625, 0.1295], ["Si", 0.375, 0.875, 0.1295], ["Si", 0.625, 0.125, 0.1295], ["Si", 0.875, 0.375, 0.1295], ["Si", 0.625, 0.625, 0.1295], ["Si", 0.875, 0.875, 0.1295], ["Si", 0.0, 0.0084, 0.085], ["Si", 0.2502, 0.2495, 0.0856], ["Si", 0.0036, 0.4971, 0.0849], ["Si", 0.2478, 0.7489, 0.0855], ["Si", 0.5036, 0.9991, 0.087], ["Si", 0.7509, 0.2518, 0.0844], ["Si", 0.4983, 0.5035, 0.0854], ["Si", 0.7511, 0.7435, 0.0877], ["Si", 0.1248, 0.3686, 0.0417], ["Si", 0.3859, 0.1285, 0.0438], ["Si", 0.1281, 0.8834, 0.0436], ["Si", 0.369, 0.6224, 0.0403], ["Si", 0.6291, 0.3846, 0.0424], ["Si", 0.8797, 0.1346, 0.038], ["Si", 0.6248, 0.8654, 0.0458], ["Si", 0.8717, 0.6205, 0.043], ["Si", 0.9275, 0.2624, 0.9751], ["Si", 0.2782, 0.989, 0.0017], ["Si", 0.9802, 0.7703, 0.0065], ["Si", 0.2758, 0.4633, 0.9976], ["Si", 0.4966, 0.2696, 0.0002], ["Si", 0.7736, 0.9663, 0.0057], ["Si", 0.474, 0.7731, 0.0005], ["Si", 0.7558, 0.4966, 0.994], ["O", 0.8664, 0.8655, 0.4392], ["Ti", 0.9595, 0.6027, 0.5217], ["O", 0.5166, 0.7226, 0.9546], ["O", 0.9669, 0.7139, 0.8059], ["O", 0.8556, 0.3933, 0.9775], ["O", 0.8278, 0.0077, 0.6342], ["Ta", 0.4646, 0.7652, 0.5885], ["O", 0.0822, 0.09, 0.6289], ["O", 0.185, 0.7211, 0.8806], ["O", 0.6238, 0.0772, 0.8195], ["Ta", 0.8939, 0.1536, 0.8725], ["Ti", 0.3295, 0.779, 0.8497], ["O", 0.2317, 0.4843, 0.9469], ["O", 0.7914, 0.5741, 0.5228], ["O", 0.62, 0.0069, 0.6668], ["Ta", 0.5801, 0.6308, 0.9077], ["Ta", 0.0507, 0.7788, 0.9091], ["O", 0.4871, 0.0529, 0.4796], ["Ta", 0.5879, 0.4886, 0.76], ["O", 0.0242, 0.5212, 0.476], ["Ti", 0.93, 0.1619, 0.6281], ["O", 0.4545, 0.3698, 0.773], ["O", 0.1942, 0.3844, 0.555], ["O", 0.221, 0.6533, 0.7125], ["O", 0.7176, 0.2453, 0.8803], ["O", 0.8777, 0.3667, 0.4403], ["O", 0.0326, 0.1736, 0.5392], ["O", 0.6928, 0.179, 0.7404], ["O", 0.0819, 0.941, 0.9122], ["O", 0.1694, 0.8472, 0.6544], ["Ta", 0.4326, 0.0114, 0.5371], ["O", 0.6901, 0.0052, 0.9652], ["O", 0.4915, 0.8521, 0.5329], ["O", 0.1702, 0.2618, 0.7914], ["O", 0.3058, 0.9507, 0.8689], ["O", 0.4744, 0.635, 0.7591], ["O", 0.3808, 0.1454, 0.8174], ["Ti", 0.6993, 0.9913, 0.5925], ["O", 0.8265, 0.5399, 0.8469], ["Ta", 0.1944, 0.8014, 0.5271], ["Ta", 0.8706, 0.105, 0.5221], ["O", 0.4165, 0.7004, 0.6435], ["O", 0.2126, 0.2301, 0.4725], ["O", 0.7875, 0.0235, 0.8865], ["Ta", 0.6595, 0.1136, 0.9203], ["O", 0.12, 0.4183, 0.8615], ["O", 0.1121, 0.9016, 0.5724], ["O", 0.3761, 0.3789, 0.4438], ["O", 0.6224, 0.8479, 0.604], ["O", 0.599, 0.4753, 0.8792], ["Ta", 0.059, 0.7333, 0.6763], ["Ti", 0.8048, 0.3044, 0.7235], ["O", 0.5695, 0.2236, 0.9577], ["Ta", 0.5561, 0.1079, 0.7077], ["O", 0.2388, 0.0547, 0.9574], ["Ti", 0.7281, 0.3994, 0.8534], ["O", 0.5508, 0.5205, 0.4761], ["O", 0.6785, 0.7798, 0.7124], ["Ta", 0.1883, 0.2321, 0.5313], ["O", 0.0683, 0.5745, 0.6512], ["Ta", 0.8112, 0.7036, 0.8319], ["O", 0.882, 0.0914, 0.8128], ["O", 0.4351, 0.8221, 0.7223], ["Ta", 0.1744, 0.3532, 0.9124], ["O", 0.3092, 0.1423, 0.5581], ["O", 0.2458, 0.7396, 0.801], ["Ta", 0.0424, 0.3679, 0.8057], ["Ti", 0.4748, 0.0212, 0.8389], ["O", 0.2699, 0.9465, 0.5104], ["O", 0.4303, 0.6695, 0.8755], ["Ti", 0.1078, 0.6826, 0.7759], ["O", 0.3745, 0.8801, 0.9888], ["O", 0.2824, 0.2287, 0.9007], ["O", 0.3952, 0.1143, 0.7343], ["O", 0.2993, 0.7152, 0.5633], ["O", 0.0325, 0.5505, 0.5688], ["O", 0.9021, 0.7892, 0.6623], ["O", 0.2776, 0.3166, 0.7155], ["O", 0.789, 0.965, 0.5407], ["O", 0.0671, 0.1481, 0.8781], ["O", 0.0426, 0.7073, 0.9637], ["Ta", 0.337, 0.2434, 0.7695], ["O", 0.0239, 0.7528, 0.5156], ["O", 0.7716, 0.1896, 0.4814], ["O", 0.679, 0.7391, 0.4719], ["O", 0.9058, 0.3185, 0.8446], ["O", 0.0594, 0.2954, 0.951], ["O", 0.9303, 0.3293, 0.7597], ["O", 0.83, 0.9786, 0.7271], ["O", 0.3835, 0.8712, 0.4353], ["O", 0.4725, 0.8581, 0.8158], ["O", 0.6924, 0.5594, 0.9526], ["O", 0.6989, 0.4396, 0.7176], ["O", 0.5026, 0.2452, 0.674], ["O", 0.462, 0.5005, 0.6988], ["Ta", 0.1162, 0.4509, 0.6098], ["O", 0.2353, 0.7166, 0.4744], ["Ti", 0.1933, 0.9662, 0.6139], ["O", 0.0154, 0.3228, 0.6186], ["O", 0.5496, 0.6353, 0.5612], ["O", 0.8792, 0.8702, 0.9877], ["O", 0.6766, 0.3894, 0.7993], ["O", 0.6762, 0.7292, 0.8751], ["Ti", 0.6378, 0.6224, 0.511], ["Ta", 0.5777, 0.7929, 0.7618], ["Ta", 0.7502, 0.0246, 0.7823], ["O", 0.5232, 0.045, 0.8945], ["O", 0.8328, 0.1718, 0.578], ["O", 0.386, 0.3647, 0.9868], ["O", 0.5693, 0.0763, 0.5682], ["O", 0.0339, 0.7695, 0.7331], ["O", 0.8609, 0.2392, 0.6761], ["O", 0.0896, 0.5139, 0.7806], ["Ta", 0.386, 0.6695, 0.7019], ["O", 0.9777, 0.0357, 0.4784], ["O", 0.6773, 0.6359, 0.786], ["O", 0.8642, 0.1823, 0.937], ["O", 0.5887, 0.9729, 0.75], ["Ti", 0.3798, 0.3668, 0.6756], ["Ti", 0.2097, 0.0608, 0.9011], ["Ti", 0.7759, 0.8957, 0.6824], ["O", 0.3629, 0.934, 0.5957], ["O", 0.9027, 0.7672, 0.881], ["O", 0.737, 0.8539, 0.7984], ["O", 0.2781, 0.4195, 0.6335]]}, "structure_after_r2scan": {"lattice_angstrom": [[10.88, 0.0, 0.0], [0.0, 10.88, 0.0], [0.0, 0.0, 31.495]], "sites_fractional": [["Si", 0.9693, 0.971, 0.4312], ["Si", 0.271, 0.2829, 0.4271], ["Si", 0.9761, 0.4783, 0.4297], ["Si", 0.28, 0.7661, 0.4297], ["Si", 0.4689, 0.9925, 0.4326], ["Si", 0.7847, 0.2567, 0.4331], ["Si", 0.4876, 0.4721, 0.4318], ["Si", 0.7534, 0.7752, 0.4291], ["Si", 0.1241, 0.3835, 0.3868], ["Si", 0.3684, 0.1291, 0.3878], ["Si", 0.1248, 0.87, 0.3917], ["Si", 0.3849, 0.6212, 0.3892], ["Si", 0.6291, 0.3612, 0.3919], ["Si", 0.8806, 0.1199, 0.3868], ["Si", 0.6188, 0.8899, 0.389], ["Si", 0.8646, 0.6241, 0.3901], ["Si", 0.0035, 0.2504, 0.3449], ["Si", 0.2444, 0.9983, 0.3461], ["Si", 0.9978, 0.747, 0.3469], ["Si", 0.2533, 0.5049, 0.3448], ["Si", 0.5014, 0.2475, 0.3456], ["Si", 0.7489, 0.0025, 0.3444], ["Si", 0.5029, 0.7528, 0.3458], ["Si", 0.7457, 0.4951, 0.3465], ["Si", 0.125, 0.125, 0.3023], ["Si", 0.375, 0.375, 0.3023], ["Si", 0.125, 0.625, 0.3023], ["Si", 0.375, 0.875, 0.3023], ["Si", 0.625, 0.125, 0.3023], ["Si", 0.875, 0.375, 0.3023], ["Si", 0.625, 0.625, 0.3023], ["Si", 0.875, 0.875, 0.3023], ["Si", 0.0, 0.0, 0.2591], ["Si", 0.25, 0.25, 0.2591], ["Si", 0.0, 0.5, 0.2591], ["Si", 0.25, 0.75, 0.2591], ["Si", 0.5, 0.0, 0.2591], ["Si", 0.75, 0.25, 0.2591], ["Si", 0.5, 0.5, 0.2591], ["Si", 0.75, 0.75, 0.2591], ["Si", 0.125, 0.375, 0.2159], ["Si", 0.375, 0.125, 0.2159], ["Si", 0.125, 0.875, 0.2159], ["Si", 0.375, 0.625, 0.2159], ["Si", 0.625, 0.375, 0.2159], ["Si", 0.875, 0.125, 0.2159], ["Si", 0.625, 0.875, 0.2159], ["Si", 0.875, 0.625, 0.2159], ["Si", 0.0, 0.25, 0.1727], ["Si", 0.25, 0.0, 0.1727], ["Si", 0.0, 0.75, 0.1727], ["Si", 0.25, 0.5, 0.1727], ["Si", 0.5, 0.25, 0.1727], ["Si", 0.75, 0.0, 0.1727], ["Si", 0.5, 0.75, 0.1727], ["Si", 0.75, 0.5, 0.1727], ["Si", 0.125, 0.125, 0.1295], ["Si", 0.375, 0.375, 0.1295], ["Si", 0.125, 0.625, 0.1295], ["Si", 0.375, 0.875, 0.1295], ["Si", 0.625, 0.125, 0.1295], ["Si", 0.875, 0.375, 0.1295], ["Si", 0.625, 0.625, 0.1295], ["Si", 0.875, 0.875, 0.1295], ["Si", 0.998, 0.0093, 0.0861], ["Si", 0.249, 0.2504, 0.0856], ["Si", 0.0063, 0.4956, 0.0851], ["Si", 0.2494, 0.7467, 0.0864], ["Si", 0.5017, 0.9988, 0.0868], ["Si", 0.7502, 0.2515, 0.0856], ["Si", 0.4964, 0.5038, 0.0857], ["Si", 0.7531, 0.7414, 0.0874], ["Si", 0.1137, 0.3578, 0.041], ["Si", 0.3804, 0.1261, 0.0428], ["Si", 0.1264, 0.8817, 0.0468], ["Si", 0.3629, 0.6167, 0.0398], ["Si", 0.6279, 0.3831, 0.044], ["Si", 0.8721, 0.1299, 0.0395], ["Si", 0.6206, 0.8602, 0.0469], ["Si", 0.8762, 0.6188, 0.0421], ["Si", 0.9243, 0.2554, 0.9799], ["Si", 0.2714, 0.9796, 0.003], ["Si", 0.9824, 0.7756, 0.0072], ["Si", 0.2676, 0.4537, 0.9991], ["Si", 0.4953, 0.2685, 0.0022], ["Si", 0.7671, 0.9632, 0.008], ["Si", 0.4708, 0.7679, 0.0028], ["Si", 0.7557, 0.4923, 0.9961], ["O", 0.866, 0.8667, 0.442], ["Ti", 0.9636, 0.6055, 0.52], ["O", 0.5161, 0.7223, 0.956], ["O", 0.9679, 0.7477, 0.8172], ["O", 0.851, 0.3867, 0.9784], ["O", 0.8264, 0.0059, 0.6352], ["Ta", 0.4695, 0.763, 0.586], ["O", 0.0817, 0.0855, 0.6289], ["O", 0.1835, 0.7163, 0.88], ["O", 0.6246, 0.0753, 0.8209], ["Ta", 0.8905, 0.1474, 0.8765], ["Ti", 0.3294, 0.7742, 0.8507], ["O", 0.2223, 0.4641, 0.9478], ["O", 0.7976, 0.5698, 0.5216], ["O", 0.6204, 0.9999, 0.6706], ["Ta", 0.5784, 0.6278, 0.9105], ["Ta", 0.046, 0.777, 0.9065], ["O", 0.484, 0.0547, 0.4806], ["Ta", 0.587, 0.4861, 0.7609], ["O", 0.0309, 0.5246, 0.4752], ["Ti", 0.932, 0.1601, 0.6267], ["O", 0.4492, 0.3711, 0.7742], ["O", 0.1906, 0.3823, 0.554], ["O", 0.2304, 0.6493, 0.7062], ["O", 0.7184, 0.239, 0.8814], ["O", 0.8809, 0.3681, 0.4432], ["O", 0.0366, 0.1642, 0.542], ["O", 0.6962, 0.177, 0.742], ["O", 0.0568, 0.9424, 0.8964], ["O", 0.1733, 0.8535, 0.6627], ["Ta", 0.4329, 0.0186, 0.5379], ["O", 0.684, 0.0005, 0.9667], ["O", 0.4867, 0.8559, 0.5331], ["O", 0.1687, 0.2669, 0.7912], ["O", 0.3049, 0.9434, 0.869], ["O", 0.476, 0.6326, 0.7587], ["O", 0.3793, 0.1455, 0.8191], ["Ti", 0.7065, 0.9908, 0.5903], ["O", 0.8315, 0.533, 0.8408], ["Ta", 0.1956, 0.7996, 0.5285], ["Ta", 0.8752, 0.1033, 0.5204], ["O", 0.4325, 0.7034, 0.643], ["O", 0.2071, 0.2309, 0.4712], ["O", 0.7835, 0.0171, 0.8888], ["Ta", 0.6549, 0.11, 0.9226], ["O", 0.1173, 0.4095, 0.8632], ["O", 0.1118, 0.875, 0.5797], ["O", 0.3756, 0.3781, 0.4452], ["O", 0.6271, 0.8505, 0.6025], ["O", 0.607, 0.4718, 0.8821], ["Ta", 0.0667, 0.7268, 0.6786], ["Ti", 0.8074, 0.3015, 0.7232], ["O", 0.5681, 0.2224, 0.9591], ["Ta", 0.5582, 0.1054, 0.7096], ["O", 0.2137, 0.0212, 0.9567], ["Ti", 0.7291, 0.3947, 0.8541], ["O", 0.5542, 0.5151, 0.4761], ["O", 0.6807, 0.7778, 0.7143], ["Ta", 0.1885, 0.2304, 0.5298], ["O", 0.0686, 0.575, 0.6497], ["Ta", 0.8051, 0.7004, 0.8364], ["O", 0.8839, 0.0822, 0.8162], ["O", 0.436, 0.8206, 0.7241], ["Ta", 0.1651, 0.3308, 0.9136], ["O", 0.3198, 0.1549, 0.5559], ["O", 0.2483, 0.7393, 0.8008], ["Ta", 0.0379, 0.3667, 0.8088], ["Ti", 0.4744, 0.0195, 0.8398], ["O", 0.2609, 0.9507, 0.515], ["O", 0.4305, 0.6634, 0.877], ["Ti", 0.095, 0.6888, 0.7862], ["O", 0.3732, 0.8762, 0.9903], ["O", 0.2826, 0.2093, 0.9063], ["O", 0.3976, 0.1121, 0.7365], ["O", 0.3049, 0.7116, 0.5642], ["O", 0.0365, 0.5548, 0.5678], ["O", 0.9095, 0.7907, 0.6663], ["O", 0.2816, 0.3118, 0.7148], ["O", 0.7935, 0.963, 0.5391], ["O", 0.0679, 0.166, 0.8829], ["O", 0.0581, 0.733, 0.9637], ["Ta", 0.3356, 0.2424, 0.7704], ["O", 0.025, 0.7576, 0.515], ["O", 0.7741, 0.1896, 0.4815], ["O", 0.679, 0.7398, 0.4728], ["O", 0.902, 0.311, 0.8459], ["O", 0.057, 0.2809, 0.9558], ["O", 0.9274, 0.3261, 0.761], ["O", 0.832, 0.9743, 0.7292], ["O", 0.3817, 0.8729, 0.4391], ["O", 0.475, 0.8555, 0.8175], ["O", 0.6898, 0.5577, 0.9552], ["O", 0.7012, 0.4377, 0.7197], ["O", 0.5037, 0.2412, 0.6751], ["O", 0.4652, 0.496, 0.6989], ["Ta", 0.1172, 0.4503, 0.6081], ["O", 0.239, 0.7169, 0.4763], ["Ti", 0.1935, 0.9568, 0.6171], ["O", 0.0158, 0.3234, 0.6185], ["O", 0.5576, 0.6355, 0.5606], ["O", 0.8767, 0.872, 0.9897], ["O", 0.6671, 0.3848, 0.8016], ["O", 0.6715, 0.7295, 0.8765], ["Ti", 0.6436, 0.6173, 0.5095], ["Ta", 0.5779, 0.791, 0.7629], ["Ta", 0.7527, 0.0208, 0.7845], ["O", 0.5195, 0.0409, 0.8956], ["O", 0.8321, 0.1671, 0.5778], ["O", 0.3881, 0.3661, 0.9886], ["O", 0.5713, 0.0757, 0.5692], ["O", 0.0309, 0.7384, 0.7366], ["O", 0.8631, 0.2357, 0.6757], ["O", 0.0734, 0.5216, 0.7878], ["Ta", 0.3942, 0.6683, 0.7001], ["O", 0.9843, 0.0359, 0.4781], ["O", 0.6736, 0.6337, 0.7887], ["O", 0.8608, 0.1772, 0.9393], ["O", 0.5904, 0.9708, 0.7525], ["Ti", 0.382, 0.364, 0.6749], ["Ti", 0.2021, 0.0506, 0.9011], ["Ti", 0.7798, 0.8942, 0.6835], ["O", 0.3591, 0.9389, 0.597], ["O", 0.8922, 0.7223, 0.891], ["O", 0.738, 0.8501, 0.8007], ["O", 0.2778, 0.4187, 0.6333]]}, "definitions": "The barrier for holes is the channel's valence edge less the insulator's, and that for electrons is the insulator's conduction edge less the channel's. By our own rule, the glass's valence edge passes over one filled level for every 20 anions, which in oxides usually puts it 0.2 to 0.7 eV under the highest, and with nitrogen can put it further. Its conduction edge passes over up to as many empty levels that are spread over fewer than ten atoms.", "run_times": ["r²SCAN and HSE06 on the channel's crystal in our DFT code (8 atoms): 26 s on 16 vCPUs (Intel Xeon).", "melt, quench and vibrations of the glass with PET-MAD, 6 runs (99 atoms): 1,526 to 2,087 s each on 4 vCPUs (AMD EPYC).", "r²SCAN relaxation of the glass in our DFT code, 6 runs (99 atoms): 142 to 1,364 s each on 16 vCPUs (AMD EPYC, Intel Xeon).", "levels of the glass in our DFT code, once with HSE06 and twice with dielectric-dependent PBE0, 6 runs (99 atoms): 264 to 452 s each on 16 vCPUs (AMD EPYC, Intel Xeon).", "melt and quench of the insulator on the channel with PET-MAD, 10 runs (213 atoms): 914 to 1,287 s each on 16 vCPUs (AMD EPYC, Intel Xeon).", "r²SCAN relaxation of the stack in our DFT code, 10 runs (213 atoms): 122 to 420 s each on 16 vCPUs (AMD EPYC, Intel Xeon)."]}